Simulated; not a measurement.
{"formula": "RbMnAs2O7", "space_group": "P-1", "property": "magnetic ordering temperature, exchange couplings and magnons", "method": {"name": "r²SCAN+U (U = 1.7 eV on Mn) fit to collinear orders' energies, with a classical Monte Carlo", "program": "The DFT code and UppASD 6.0.2", "known_error": "On oxides and fluorides with a U it was mostly too low, and came within a quarter of the measured ordering temperature for 7 of 9 in our first test but only 1 of 11 in a second, where it gave 0.1 to 2 times the measured one, and it was far too high for a ferromagnetic iodide."}, "notes": ["The couplings are from the energies of collinear orders, with the relaxed crystal held. 16 runs were made, in cells of up to 44 atoms. The k-meshes have 16 to 30 points.", "The magnons are from linear spin-wave theory without anisotropy.", "The Curie–Weiss temperature is much rougher than an ordering temperature, and can have the wrong sign where couplings compete.", "A coupling's neighbours are the number of such pairs that an atom of its first site has, on average.", "With the same couplings, quantum spins S would have mean-field and Curie–Weiss temperatures (S + 1)/S times as large as these classical ones.", "With a U the couplings and magnons may still be too strong. Classical spins order too low, which can hide that in the temperature.", "The remaining notes are on the crystal's structure and ground state.", "In our tests on oxides, the gap in r²SCAN with a U missed measured ones by 0.5 eV on average, and was about as often too wide as too narrow.", "r²SCAN+U can choose the wrong magnetic order, or give one to a crystal that really has none."], "values": {"neel_temperature_K": 30, "mean_field_temperature_K": 41, "curie_weiss_temperature_K": 4.6, "model_keeps_the_order": true, "magnon_bandwidth_meV": 8.3, "fastest_magnon_speed_km_per_s": 2.1, "slowest_magnon_speed_km_per_s": 1.2, "mean_spins_with_what_they_induce_μB": {"Mn": 4.0}, "chief_couplings": [{"pair": "Mn–Mn", "distance_Å": 5.07, "neighbours": 1, "spins": "opposed", "J_meV": -0.1}, {"pair": "Mn–Mn", "distance_Å": 5.41, "neighbours": 1, "spins": "opposed", "J_meV": -1.39}, {"pair": "Mn–Mn", "distance_Å": 5.53, "neighbours": 1, "spins": "opposed", "J_meV": -2.11}, {"pair": "Mn–Mn", "distance_Å": 5.63, "neighbours": 1, "spins": "opposed", "J_meV": -1.13}, {"pair": "Mn–Mn", "distance_Å": 6.29, "neighbours": 2, "spins": "parallel", "J_meV": 1.61}, {"pair": "Mn–Mn", "distance_Å": 6.36, "neighbours": 2, "spins": "parallel", "J_meV": 1.35}]}, "structure": {"cell": {"a": 6.286, "b": 6.361, "c": 8.724, "alpha": 96.4, "beta": 102.11, "gamma": 103.28}, "sites": [["Rb", "1a", 0, 0, 0], ["Rb", "1b", 0, 0, 0.5], ["Mn", "2i", 0.3825, 0.6883, 0.2281], ["As", "2i", 0.1695, 0.4739, 0.8079], ["As", "2i", 0.4883, 0.2421, 0.3341], ["O", "2i", 0.0934, 0.6843, 0.2737], ["O", "2i", 0.2272, 0.6277, 0.6558], ["O", "2i", 0.2142, 0.6463, 0.973], ["O", "2i", 0.3218, 0.2864, 0.81], ["O", "2i", 0.3288, 0.3778, 0.2226], ["O", "2i", 0.4297, 0.9976, 0.2188], ["O", "2i", 0.4522, 0.2397, 0.5155]], "relaxed_in": "r²SCAN+U (U = 1.7 eV on Mn)", "starting_structure": "a guess, made by putting other elements into another crystal's structure, and relaxing or resizing it with learned potentials"}, "ground_state": {"method": "r²SCAN+U", "program": "dft", "energy_above_hull_meV_per_atom": 0, "magnetic_order": "antiferromagnetic"}, "notes_on_the_results": {"notes": ["They are fitted to E = −Σ J e·e over pairs of unit vectors, so a positive J favours parallel spins. There are 7 couplings, out to 6.4 Å, which take in those of longer bonds. Of the couplings, 1 is too small to tell from none, and taken as none. The fit misses the energies by 0.02 meV per spin, where those energies span 9.4 meV per spin.", "All of one atom's couplings add up to: Mn +10.7 meV. In such a sum each counts as positive where it favours this order. In the model, parallel spins lie 4.7 meV per spin above this order, with the structure held.", "In the model this order is stable against every small turn, so no spiral, canting or other order lies lower."]}, "run_times": {"this_property": ["r²SCAN+U single point, 16 runs (spin-polarised): from 14 s to 48 s (both of those: 44 atoms, 18 k-points) on 16 vCPUs (Intel Xeon), summing to 6.9 min.", "UppASD, classical Heisenberg Monte Carlo temperature scan with the model's ground state and spin waves (2 spins and 8 couplings per cell, supercells of some thousands of spins): 16 s on 16 vCPUs (AMD EPYC).", "Together these used 1.9 vCPU-hours."]}}